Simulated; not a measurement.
{"formula": "Ca2V3O8", "space_group": "P6_3", "property": "dielectric response", "method": {"name": "r²SCAN+U (U = 1 eV on V) finite displacements for the vibrations and the Born charges, by forces and Berry phases, and HSE06 perturbation theory for the electronic permittivity, at 0 K, in its magnetic order and averaged over that order's domains", "program": "dft", "known_error": "In our tests of this method on magnetic insulators in which HSE06 gave a value, most of them with a U, the electronic permittivity was typically 5% from the measured one (12 crystals, whose mean errors reached 10%), and the static one typically 7% (15, many measured at room temperature, whose mean errors reached 21%)."}, "notes": ["Perturbation theory here doesn't take r²SCAN with spin, so the electronic permittivity is HSE06's, on the same structure.", "The indices and the reflectance, at normal incidence, hold well below the gap and above the vibrations, and the polarisability is by Clausius and Mossotti's relation. A single permittivity is a mean over directions, and the single index and the reflectance follow from the mean electronic permittivity. The principal indices are listed lowest first, and the birefringence is their spread.", "Tensors have x along a and y in the plane of a and b, and a Born tensor is that of the atom at its site's listed position, with a row for each direction of the field. An element's sites are numbered in the structure's order.", "The listed frequencies are harmonic, at Γ and transverse, with each degenerate set given once. Stability away from Γ wasn't calculated.", "The static permittivity is for a cell that keeps its shape, so it leaves out any part from a piezoelectric strain.", "The remaining notes are on the crystal's structure and ground state.", "r²SCAN+U can choose the wrong magnetic order, or give one to a crystal that really has none.", "A U can give moments to a compound with one d electron that really has none, as it does the metal SrVO₃, and VO₂, whose ions really pair."], "caution": "Some of these results are doubtful; see the notes after them.", "values": {"static_permittivity": 39.4, "electronic_permittivity": 4.26, "ionic_permittivity": 35.1, "refractive_index": 2.06, "principal_refractive_indices": [1.814, 2.179, 2.179], "birefringence": 0.365, "reflectance_below_the_gap": 0.121, "electronic_polarisability_Å3_per_formula_unit": 20.1, "static_permittivity_tensor": [[54.7, 0, 0], [0, 54.7, 0], [0, 0, 8.8]], "electronic_permittivity_tensor": [[4.75, 0, 0], [0, 4.75, 0], [0, 0, 3.29]], "born_charges_e": [{"site": "Ca1", "mean": 2.59, "tensor": [[2.45, -0.05, 0], [0.05, 2.45, 0], [0, 0, 2.87]]}, {"site": "Ca2", "mean": 2.69, "tensor": [[2.19, -0.17, 0], [0.17, 2.19, 0], [0, 0, 3.7]]}, {"site": "V", "mean": 4.69, "tensor": [[4.71, 0.44, -0.83], [0.49, 6.99, -1.82], [-0.65, -0.6, 2.38]]}, {"site": "O1", "mean": -2.17, "tensor": [[-2.69, 0.25, 0], [-0.25, -2.69, 0], [0, 0, -1.12]]}, {"site": "O2", "mean": -2.48, "tensor": [[-2.74, 0.22, 0], [-0.22, -2.74, 0], [0, 0, -1.94]]}, {"site": "O3", "mean": -2.54, "tensor": [[-2.36, 0.56, -0.32], [0.67, -3.34, -0.23], [-0.37, -0.34, -1.91]]}, {"site": "O4", "mean": -2.37, "tensor": [[-2.45, -0.95, -0.79], [-0.95, -3.02, -0.11], [-0.86, -0.02, -1.63]]}], "infrared_active_frequencies_cm-1": [94, 116, 153, 197, 204, 245, 257, 284, 297, 304, 350, 351, 370, 418, 433, 451, 487, 504, 534, 551, 573, 650, 700, 715], "permittivity_that_each_adds": [0.13, 16.7, 2.77, 0.06, 4.7, 3.62, 0.96, 3.18, 1.21, 0.08, 0.01, 0.0, 0.03, 0.3, 0.14, 0.08, 0.04, 0.35, 0.0, 0.22, 0.13, 0.16, 0.2, 0.04], "other_optical_frequencies_cm-1": [56, 108, 121, 155, 164, 179, 214, 221, 275, 286, 287, 315, 343, 362, 374, 423, 442, 451, 479, 500, 550, 573, 573, 701, 701, 763], "highest_polar_longitudinal_frequency_cm-1": 788}, "structure": {"cell": {"a": 5.962, "c": 10.506}, "sites": [["Ca", "2b", "1/3", "2/3", 0], ["Ca", "2b", "1/3", "2/3", 0.4158], ["V", "6c", 0.1484, 0.3265, 0.6904], ["O", "2a", 0, 0, 0.091], ["O", "2b", "1/3", "2/3", 0.7876], ["O", "6c", 0.0429, 0.5347, 0.589], ["O", "6c", 0.137, 0.8284, 0.2832]], "relaxed_in": "r²SCAN+U (U = 1 eV on V)", "starting_structure": "a calculated one from the Alexandria database"}, "ground_state": {"method": "r²SCAN+U", "program": "dft", "energy_above_hull_meV_per_atom": 129, "magnetic_order": "antiferromagnetic"}, "notes_on_the_results": {"notes": ["Of the 35.1 that the ions add to the mean permittivity, 16.7 comes from the vibration at 116 cm⁻¹ (kinetic energy 71% V, 16% Ca and 13% O), 4.70 from that at 204 cm⁻¹ (64% O, 24% Ca and 13% V) and 3.62 from that at 245 cm⁻¹ (61% Ca, 26% O and 13% V). The lowest vibration that adds 0.1 or more is at 94 cm⁻¹ (87% V), and adds 0.13. The polar vibrations' mean frequency, weighted by what each adds and taken over inverse squares, is 147 cm⁻¹.", "The lowest optical vibration's kinetic energy is 60% V and 30% O, and the highest one's 77% O and 22% V.", "Where the gap without exact exchange is narrow or closed, as it is here, HSE06's electronic permittivity can be far off.", "For comparison, the crystal was relaxed again and calculated wholly in PBEsol, with a U of 2.4 eV on V. Its volume there is 1.1% smaller. Its gap on the k-mesh is then 1.43 eV. That gives a mean electronic permittivity of 5.16 and a static one of 37.2, with the lowest vibration at 60 cm⁻¹. That relaxation, and any run in PBEsol with phonons or Berry phases, count in this record's times, but not in its values.", "The remaining notes are on the crystal's structure and ground state.", "Another structure of this formula, one from the Materials Project in space group C2/m, lies 106 meV per atom below the crystal."]}, "run_times": {"this_property": ["r²SCAN+U finite-difference Γ-point phonons with their ground state (52 atoms, 24 k-points, spin-polarised): 3.2 h on 16 vCPUs (Intel Xeon).", "r²SCAN+U single point with Berry-phase polarisation, 79 runs (52 atoms, 45 k-points, spin-polarised): 92 s to 4.4 min each on 16 vCPUs, summing to 3.5 h.", "HSE06 single point (52 atoms, 12 k-points, spin-polarised): 35 min on 16 vCPUs (Intel Xeon).", "HSE06 DFPT permittivity and Born charges with their ground state (52 atoms, 12 k-points, further k-points of its own for the field's response, spin-polarised): 24 min on 32 vCPUs (Intel Xeon).", "PBEsol+U single point, 3 runs (52 atoms, spin-polarised): from 22 s (16 k-points) to 56 s (60 k-points) on 16 vCPUs (AMD EPYC), summing to 1.7 min.", "PBEsol+U search for the lowest filling of the orbitals (52 atoms, 4 k-points, spin-polarised, light settings): 3.8 min on 4 vCPUs (AMD EPYC).", "PBEsol+U relaxation (52 atoms, 16 k-points, spin-polarised, 7 steps): 58 s on 16 vCPUs (AMD EPYC).", "PBEsol+U single point with band energies, 2 runs (52 atoms, 60 k-points, spin-polarised): 89 s (bands at 20 k-points) and 3.0 min (bands at 69 k-points) on 16 vCPUs (AMD EPYC).", "PBEsol+U DFPT Γ-point phonons, permittivity and Born charges with their ground state (52 atoms, 45 k-points, further k-points of its own for the field's response, spin-polarised): 1.7 h on 16 vCPUs (Intel Xeon).", "Together these used 158 vCPU-hours."]}}